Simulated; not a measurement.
{"film": "amorphous In–Ga–Zn oxide (In:Ga:Zn = 5:1:6)", "defect": "an added water molecule", "series": "Water molecules in amorphous In–Ga–Zn oxide (In:Ga:Zn = 5:1:6), from site to site", "method": "Plane-wave PAW DFT in our DFT code, at the one k-point (¼, ¼, ¼) and at the film's own fixed lattice. r²SCAN found the structures, with the middle of a smooth cutoff at 330 eV in the searches and then at 540 eV. HSE06, DD-PBE0 and HISS are single points at those structures, at 510 eV. DD-PBE0 has 1/ε∞ = 0.256 of exact exchange, by the film's calculated ε∞, and HISS is a double range-separated hybrid. An even number of electrons was relaxed without spin, and then tested for a lower magnetic state in r²SCAN, but not in the hybrids. \"HSE06, relaxed\" is no single point, but has each structure converged again in HSE06. At each charge DFT relaxed starting structures about the site. Where a first round of those gave a form of the wanted sort, with an even number of electrons, a learned potential proposed more. The lowest form of that sort was taken, which needn't be the lowest in the cell. Where hops were searched, it then settled, step by step, into any lower minimum that it reaches with its charge kept, either over less than 0.2 eV or, if that minimum is no hop away, by a way no higher than its lowest hop. The film wasn't annealed about it. Only the neutral molecule was searched, whole or split into two hydroxyls. For those, each H in turn was also tried on every O within 6 Å of the chosen one, so they needn't be neighbours. The first starts lay within about 3.5 Å of the chosen O, and were followed wherever they relaxed to. No dispersion correction was added, which would lower a molecule's energy in the film. Its turning and rattling are treated as harmonic vibrations, which is crude in a wide void. A formation energy counts from the free molecule at rest. The edges are from a 2×2×2 mesh through Γ. Electrons that spread over more than a quarter of the atoms are the band's, and give no value. Atoms' charges and spins, lengths and harmonic wavenumbers are r²SCAN's, the last with all but the defect's own atoms held. A free energy adds the ideal gases, those atoms' modes and an O₂'s spin states, less the chosen O's three modes for each O of the film that those atoms include or replace, and no other change in the film's vibrations or edges. To see whether the glass itself had relaxed, each of r²SCAN's forms was undone and relaxed, which can miss a gain. A form one hop away wasn't, and may include one. It's the end of a hop that was recorded, and others may end lower. In, Ga and Zn count as bonded to O, F or N within 2.65, 2.35 and 2.5 Å, and to Cl within 0.35 more. Two anions are bonded within 2.1 Å, or 2.3 with Cl. A metal's count of O leaves out an added O₂. Its bond to O is broken or made if it passes that length by 0.15 Å on both sides. Coordinates are in Å from the middle of the defect's anions, or from the O that has most of a lone hole, as are a form's distances to the chosen site and to other forms. The film's change leaves out any atom that is added or taken out, with its bonds.", "film's_making": "The film is modelled by 7 cubic, periodic and stoichiometric cells of 162 atoms, with no surface and no hydrogen of their own. A learned potential cooled each from a melt, at 10 K/ps from 1,900 to 700 K, at no pressure. 1 more of this film's cells was dropped for beginning to crystallise. r²SCAN relaxed the cells to zero pressure, though a cube keeps a shear stress of about 1 GPa, and aged them: it put a vacancy (neutral, and +2) or a proton at each O, or a hydride beside each metal atom, relaxed, undid that and relaxed again, and kept any form that was over 0.04 eV lower with no O–O or metal–metal bond. A wider search can still find lower ones. A sputtered or ALD film isn't made so, and its structure may differ.", "known_errors": "At 30 sites of ten such defects in three compositions, r²SCAN's search was repeated with up to twice the starts and other random shakes. Of their 55 forms, 51 kept their energy within 0.05 eV. The other four differed by 0.3 to 0.5 eV (20 to 35% of r²SCAN's mean gap), two each way, so a search can miss a lower form. In cells four times as large, relaxed again in r²SCAN at the lower cutoff and with no new search, 55 formation energies moved by 0.13 eV, and 39 levels by 0.12 (root mean squares; both about 9% of that gap). Those of charged added O, of two holes and of two trapped electrons moved by up to 0.5. At the same structures, 16 r²SCAN levels differed in VASP by 0.04 eV, and 47 formation energies by 0.08 (root mean squares; 3 and 6% of that gap).", "lab_check": "No energy or level of this defect in an amorphous film was compared with a measurement, so those and their trends with composition are unchecked. In crystals, the enthalpies of making Zn(OH)₂, GaOOH and In(OH)₃ from their metals' oxides and water vapour were compared with measured ones, at 298 K and with r²SCAN's harmonic modes. HSE06's were 20% off (0.14 eV for each H₂O; a root mean square), within our bar of 0.2 eV, DD-PBE0's 19%, HISS's 18% and r²SCAN's 6%. HSE06's changes between metals were off by 97% of the measured changes (0.2 eV), which misses our bar of 50%, mostly as it binds GaOOH's water too weakly. The other hybrids' were about as far off, and r²SCAN's by 25%.", "cell": {"atoms": "In30 Ga6 Zn36 O90", "side_Å": 12.66, "film's_density_g/cm³": 6.14}, "site": "cell 1, site 138, an O that was chosen beside its cell's widest void", "cell's_gap_eV": {"r²SCAN": 1.02, "HSE06": 2.11, "DD-PBE0": 2.85, "HISS": 3.02, "HSE06, relaxed": 2.17}, "charges": [{"charge": "0", "starting_structures": "171", "it_is": "two hydroxyls", "its_anions": [{"atom": "O", "its_metals_(and_how_many_O_each_has)": "Zn at 2.09 Å (4 O), In at 2.27 Å (7 O), In at 2.30 Å (6 O)", "Bader_charge_e": -1.32}, {"atom": "O", "its_metals_(and_how_many_O_each_has)": "Zn at 1.96 Å (4 O), Zn at 2.05 Å (4 O), Zn at 2.23 Å (5 O)", "Bader_charge_e": -1.29}], "hydrogen": [{"nearest_O_Å": 1.0, "next_O_Å": 1.69, "between_those_O_Å": 2.68, "nearest_O's_metals": "Zn at 1.96 Å (4 O), Zn at 2.05 Å (4 O), Zn at 2.23 Å (5 O)", "other_H_Å": 9.236, "Bader_charge_e": 0.62}, {"nearest_O_Å": 0.987, "next_O_Å": 1.66, "between_those_O_Å": 2.64, "nearest_O's_metals": "Zn at 2.09 Å (4 O), In at 2.27 Å (7 O), In at 2.30 Å (6 O)", "other_H_Å": 9.236, "Bader_charge_e": 0.6}], "from_the_chosen_site_Å": 3.36, "film's_change": {"furthest_move": "Zn by 0.98 Å", "move_over_0.5_Å": "3 Zn and 2 O", "bonds_broken": "5 Zn–O", "bonds_made": "1 In–O and 2 Zn–O"}, "atoms_within_3.5_Å_xyz": "O 0.60 -0.17 0.19; Ga -0.51 0.57 -1.11; O -2.02 0.18 -0.11; Ga 0.89 -2.02 0.30; Zn -1.34 0.50 1.82; In 1.91 0.98 1.40; O -0.30 2.14 1.71; O -0.55 -2.60 -0.79; O -0.46 2.37 -1.39; O -0.24 -0.20 -2.80; Zn -2.39 -1.71 -0.35; O 2.71 -1.87 0.21; O 2.65 2.02 -0.20; O 0.64 -2.82 1.92", "its_own_atoms'_wavenumbers_cm⁻¹": [3196, 3040, 1160, 1042, 1015, 925, 483, 458, 317, 312, 260, 258], "formation_energy_eV": {"r²SCAN": -0.86, "HSE06": -0.48, "DD-PBE0": -0.5, "HISS": -0.55, "HSE06, relaxed": -0.45}, "to_add_for_a_free_energy_eV": {"against": "0.01 bar of H₂O", "100 °C": 0.85}, "lowest_form_of_the_other_sort": {"it_is": "a whole molecule", "its_anions": [{"atom": "O", "its_metals_(and_how_many_O_each_has)": "Zn at 2.05 Å (4 O), In at 2.55 Å (6 O)", "Bader_charge_e": -1.29}], "hydrogen": [{"nearest_O_Å": 0.988, "next_O_Å": 1.8, "between_those_O_Å": 2.71, "nearest_O's_metals": "Zn at 2.05 Å (4 O), In at 2.55 Å (6 O)", "other_H_Å": 1.542, "Bader_charge_e": 0.62}, {"nearest_O_Å": 1.038, "next_O_Å": 1.45, "between_those_O_Å": 2.48, "nearest_O's_metals": "Zn at 2.05 Å (4 O), In at 2.55 Å (6 O)", "other_H_Å": 1.542, "Bader_charge_e": 0.63}], "from_the_chosen_site_Å": 2.52, "film's_change": {"furthest_move": "O by 0.54 Å", "move_over_0.5_Å": "1 O and 1 Zn", "bonds_broken": "2 Zn–O", "bonds_made": "1 Zn–O"}, "atoms_within_3.5_Å_xyz": "O 0.00 0.00 0.00; H 0.85 0.41 0.28; H 0.37 -0.88 -0.40; Zn -0.96 1.40 -1.15; O 1.12 -2.00 -0.94; In -1.46 0.89 1.89; O 0.44 1.89 1.76; O 2.65 0.49 0.25; O -2.46 1.29 0.05; O 1.65 -1.50 2.01; O 1.29 0.54 -2.77; O 0.28 2.90 -1.13; O -2.12 -1.88 -1.40; Zn -0.61 -3.00 -0.82; In 1.53 0.44 2.85; O -2.45 -0.96 1.95; Ga 1.48 -1.32 -2.62; In 2.93 -1.60 0.39; In -3.35 -0.60 -0.10; In 2.58 1.66 -1.51; O -1.44 0.89 -3.00", "its_own_atoms'_wavenumbers_cm⁻¹": [3286, 2390, 1612, 1140, 994, 685, 446, 291, 246], "formation_energy_eV": {"r²SCAN": -0.62, "HSE06": -0.26, "DD-PBE0": -0.28, "HISS": -0.32, "HSE06, relaxed": -0.24}, "to_add_for_a_free_energy_eV": {"against": "0.01 bar of H₂O", "100 °C": 0.85}}}], "two_hydroxyls_over_the_whole_molecule_eV": {"r²SCAN": -0.24, "HSE06": -0.22, "DD-PBE0": -0.22, "HISS": -0.23, "HSE06, relaxed": -0.21}, "notes": ["At charge 0, the film doesn't go back once the defect is undone, but in r²SCAN stays 0.09 eV over where it began."], "note_on_the_runs": "A run of rough relaxations has up to four, with the time of all and the steps of the longest.", "run_times": ["rough r²SCAN relaxations of a search, in our DFT code, 46 runs (162 to 165 atoms): 264 to 1,553 s each on 4 vCPUs (AMD EPYC, Intel Xeon).", "relaxations with a learned potential, and not DFT (165 atoms): 9 s on one shared H100.", "r²SCAN relaxation and single point, in our DFT code, 4 runs (162 to 165 atoms): 153 to 574 s each on 8 vCPUs (AMD EPYC, Intel Xeon).", "single points in HSE06, DD-PBE0, HISS, with the search for lower states, in our DFT code, 2 runs (165 atoms): 42 s each on one H100.", "HSE06 relaxation and single point, in our DFT code, 2 runs (165 atoms): 25 to 27 s each on one H100.", "r²SCAN force constants by finite differences, in our DFT code, 3 runs (162 to 165 atoms): 257 to 1,184 s each on 8 vCPUs (AMD EPYC, Intel Xeon).", "the molecule H₂O in each method, with its modes, in our DFT code (3 atoms): 229 s on 8 vCPUs (AMD EPYC 9755).", "rough r²SCAN relaxations of a search, in our DFT code (162 atoms): 39 s on 8 vCPUs (AMD EPYC).", "r²SCAN relaxation and single point, in our DFT code (162 atoms): 11 s on one H100.", "single points in HSE06, DD-PBE0, HISS, with the search for lower states, in our DFT code (162 atoms): 40 s on one H200.", "HSE06 relaxation and single point, in our DFT code (162 atoms): 21 s on one H200.", "single points in r²SCAN, HSE06, DD-PBE0, HISS, with the search for lower states, in our DFT code (162 atoms): 117 s on one H200.", "single points in HSE06, with the search for lower states, in our DFT code (162 atoms): 35 s on one H200."]}